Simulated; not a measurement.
{"formula": "Sr2MnInTe5", "space_group": "Cmc2_1", "property": "magnetic ground state among collinear orders", "method": {"name": "r²SCAN+rVV10", "program": "dft", "known_error": "On metals of V to Ni other than oxides and halides in our tests, it told rightly whether a magnet has a net moment or is an antiferromagnet in 82 of 96, made strong magnets' net moments 14% too large on average, and gave moments to 13 of 22 that have no magnetic order. Its competing phases and elements may have used any of our builds. Put on one zero, their energies agreed within 0.13 meV per atom in nine of ten, but about one magnetic run in fifty ended in another state."}, "notes": ["The moments are spins alone, and a site's is that within a sphere whose radius is about 0.4 of its atom's shortest bond.", "A label such as Te2 counts that element's sites, in the structure's order.", "The values with spin–orbit coupling rest on a further run, with no atom moved and the spins started along c. All the others leave it out.", "The polarisation is averaged over about 0.1 eV.", "Moments that are too large can reverse the polarisation's sign, as they do in iron.", "In our tests, without rVV10, r²SCAN made most magnetic metals' net moments too large, a few by over half. A weak moment can be several times too large, and even a large one may not be real."], "caution": "Some of these results are doubtful; see the notes after them.", "values": {"magnetic_order": "ferromagnetic", "kind_of_order_is_decided_in_this_method": false, "net_moment_μB_per_formula_unit": 4.04, "magnetisation_T": 0.16, "site_moments_μB": {"Mn": 4.21, "Te2": -0.15, "Te3": -0.18}, "spin_polarisation_at_fermi_level_percent": 71, "with_spin_orbit": {"sizes_of_spin_moments_μB": {"Mn": 4.22, "Te": {"from": 0.0, "to": 0.16}}, "net_spin_moment_μB_per_formula_unit": 4.1}, "without_it_on_the_same_k_points": {"sizes_of_spin_moments_μB": {"Mn": 4.21, "Te": {"from": 0.0, "to": 0.18}}, "net_spin_moment_μB_per_formula_unit": 4.04}, "list_of_orders": [{"order": "parallel spins", "energy_meV_per_magnetic_atom": 0}, {"order": "spins opposed in none of the Mn–Mn pairs at 4.34 Å, none at 7.20 Å and all at 10.33 Å", "energy_meV_per_magnetic_atom": 0.6}, {"order": "spins opposed in none of the Mn–Mn pairs at 4.34 Å, half at 7.20 Å and all at 10.33 Å", "energy_meV_per_magnetic_atom": 6.6}, {"order": "spins opposed in none of the Mn–Mn pairs at 4.34 Å, half at 7.20 Å and none at 10.33 Å", "energy_meV_per_magnetic_atom": 8.3}, {"order": "spins opposed in all of the Mn–Mn pairs at 4.34 Å, half at 7.20 Å and half at 10.33 Å", "energy_meV_per_magnetic_atom": 22}]}, "structure": {"cell": {"a": 4.342, "b": 20.203, "c": 13.694}, "sites": [["Sr", "4a", 0, 0.102, 0], ["Sr", "4a", 0, 0.1243, 0.3524], ["Mn", "4a", 0, 0.2365, 0.6144], ["In", "4a", 0, 0.4261, 0.2063], ["Te", "4a", 0, 0.0558, 0.5837], ["Te", "4a", 0, 0.2684, 0.9795], ["Te", "4a", 0, 0.2881, 0.2426], ["Te", "4a", 0, 0.3687, 0.6687], ["Te", "4a", 0, 0.4923, 0.38]], "relaxed_in": "r²SCAN+rVV10", "starting_structure": "a calculated one from the Alexandria database"}, "ground_state": {"method": "r²SCAN+rVV10", "program": "dft", "energy_above_hull_meV_per_atom": 80}, "notes_on_the_results": {"notes": ["By their coarse meshes of k-points, the list's energies can be several meV off.", "The magnetic order is undecided, since the lowest states are too close to rank with confidence. One of them has opposed spins and no net moment, and the values are for another.", "This is the lowest state found from eight collinear starts. The list's distances and energies, per Mn, are from rougher runs with fewer k-points, on the structure relaxed from parallel spins. With the full k-points, and relaxed only where that promised a gain, the best other state lies 0.1 meV per Mn higher. The list leaves out further states, from +10.7 up.", "It isn't a half-metal: the minority spin has a gap of 1.10 eV, but the Fermi level lies 0.14 eV below it."]}}